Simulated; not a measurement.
{"formula": "K2MgSiTe4", "space_group": "I-42m", "property": "band gap", "method": {"name": "HSE06, without phonons or spin–orbit coupling, but for the values that name the coupling", "program": "dft", "known_error": "In our tests on 150 semiconductors to which it gave 1 to 4 eV, HSE06 missed the measured gap by 0.3 eV on average, and was up to about 1 eV too narrow in ionic ones."}, "notes": ["The change that spin–orbit coupling makes to the gap is from HSE06 made self-consistent with it.", "In our tests on 16 gaps under 4 eV, HSE06 with the coupling was 0.2 eV narrower than measured on average, and it can be 1 eV narrower in an ionic crystal.", "Coordinates of k are in the reciprocal axes of the conventional cell."], "values": {"band_gap_eV": 1.97, "gap_type": "direct", "valence_top_at": "zone-boundary point k = (1, 0, 0)", "conduction_bottom_at": "zone-boundary point k = (1, 0, 0)", "least_direct_gap_eV": 1.97, "band_gap_with_spin_orbit_eV": 1.81, "gap_type_with_spin_orbit": "indirect", "least_direct_gap_with_spin_orbit_eV": 1.93}, "structure": {"cell": {"a": 8.534, "c": 7.084}, "sites": [["K", "4c", 0, 0.5, 0], ["Mg", "2a", 0, 0, 0], ["Si", "2b", 0, 0, 0.5], ["Te", "8i", 0.1661, 0.1661, 0.2793]], "relaxed_in": "r²SCAN+rVV10", "starting_structure": "a calculated one from the Alexandria database"}, "ground_state": {"method": "r²SCAN+rVV10", "program": "dft", "energy_above_hull_meV_per_atom": 0, "band_gap_eV": 1.55, "band_gap_with_spin_orbit_eV": 1.44, "magnetic_order": "none"}, "run_times": {"this_property": ["HSE06 single point with band energies, 2 runs (8 atoms, bands at 1 k-point): 8 s (3×3×3 k-mesh) and 12 s (32 k-points) on 16 vCPUs (AMD EPYC).", "HSE06+SOC single point with band energies (8 atoms, 3×3×3 k-mesh, bands at 1 k-point): 37 s on 16 vCPUs (AMD EPYC).", "Together these used 15 vCPU-minutes."]}}